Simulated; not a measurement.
{"formula": "K2ZnSnF6", "space_group": "R-3", "property": "band gap", "method": {"name": "HSE06, without phonons or spin–orbit coupling, but for the values that name the coupling", "program": "dft"}, "notes": ["The change that spin–orbit coupling makes to the gap is from HSE06 made self-consistent with it.", "Coordinates of k are in the reciprocal axes of the conventional cell."], "structure": {"cell": {"a": 6.179, "c": 14.51}, "sites": [["K", "6c", 0, 0, 0.2433], ["Zn", "3a", 0, 0, 0], ["Sn", "3b", 0, 0, 0.5], ["F", "18f", 0.0314, 0.4474, 0.747]], "relaxed_in": "r²SCAN", "starting_structure": "a calculated one from the Alexandria database"}, "values": {"band_gap_eV": 4.37, "gap_type": "indirect", "valence_top_at": "zone-boundary point k = (0, 0.5, 1)", "conduction_bottom_at": "zone-boundary point k = (0, 0, 1.5)", "least_direct_gap_eV": 4.91, "least_direct_gap_at": "zone-boundary point k = (0, 0, 1.5)", "band_gap_with_spin_orbit_eV": 4.34, "least_direct_gap_with_spin_orbit_eV": 4.88}, "ground_state": {"method": "r²SCAN", "program": "dft", "energy_above_hull_meV_per_atom": 99, "band_gap_eV": 3.48, "band_gap_with_spin_orbit_eV": 3.45, "magnetic_order": "none"}, "notes_on_the_results": {"on_the_method": {"known_error": "In our tests on ten ionic halides to which it gave 4 to 6 eV, HSE06 was 1.1 to 2.6 eV narrower than the measured band gap."}}, "run_times": {"this_property": ["HSE06 single point with band energies, 2 runs (10 atoms, 3×3×3 k-mesh): 12 s (bands at 4 k-points) and 18 s (bands at 2 k-points) on 16 vCPUs (Intel Xeon).", "HSE06+SOC single point with band energies (10 atoms, 3×3×3 k-mesh, bands at 2 k-points): 92 s on 16 vCPUs (Intel Xeon).", "Together these used 33 vCPU-minutes."]}}